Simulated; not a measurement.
{"formula": "NbSBr3", "space_group": "C2/c", "property": "effective masses", "method": {"name": "r²SCAN+rVV10 without spin–orbit coupling or phonons, as the bare bands' conductivity masses, averaged over each edge's carriers at 300 K", "program": "The DFT code and BoltzTraP2 26.3.1"}, "notes": ["A carrier's mass is the harmonic mean over directions.", "The distance to the next band is the least at one k-point, among the states within 0.1 eV of the edge.", "Coordinates of k are in the reciprocal axes of the conventional cell."], "caution": "Some of these results are doubtful; see the notes after them.", "values": {"electron_mass_mₑ": 3.3, "electron_masses_by_direction_mₑ": {"normal to the ab plane": 1.3, "along a": 13, "along b": 14}, "electron_density_of_states_mass_mₑ": 6.7, "effective_density_of_conduction_states_at_300_K_per_cm3": 4.3e+20, "conduction_bottom_at": "near k = (0.6, 0, 0)", "distance_to_the_next_conduction_band_eV": 0.01, "hole_mass_mₑ": 2.1, "hole_masses_by_direction_mₑ": {"at 20° from [10−1]": 1.5, "at 15° from [101]": 2.6, "along b": 2.8}, "hole_density_of_states_mass_mₑ": 2.0, "effective_density_of_valence_states_at_300_K_per_cm3": 7.1e+19, "valence_top_at": "zone-boundary point k = (0, 1, 0)", "distance_to_the_next_valence_band_eV": 0.06}, "structure": {"cell": {"a": 6.658, "b": 13.161, "c": 12.736, "beta": 98.81}, "sites": [["Nb", "8f", 0.0728, 0.0627, 0.1525], ["S", "8f", 0.1425, 0.1968, 0.2924], ["Br", "8f", 0.1552, 0.1006, 0.5336], ["Br", "8f", 0.1283, 0.3549, 0.912], ["Br", "8f", 0.2494, 0.05, 0.8062]], "relaxed_in": "r²SCAN+rVV10", "starting_structure": "a calculated one from the Alexandria database"}, "ground_state": {"method": "r²SCAN+rVV10", "program": "dft", "energy_above_hull_meV_per_atom": 21, "magnetic_order": "none"}, "notes_on_the_results": {"notes": ["The gap of these bands, 1.07 eV, is well under HSE06's with spin–orbit coupling, 1.82, so their edges may be other states than the real ones, or have other shapes.", "The remaining notes are on the crystal's structure and ground state.", "At its size, the gap in r²SCAN+rVV10 is typically 20 to 40% too narrow, by our tests, and can be under half the real one."], "on_the_method": {"known_error": "We have no test on bands as narrow as its electrons', whose masses depend strongly on the functional, and whose real carriers often hop as small polarons."}}, "run_times": {"this_property": ["r²SCAN+rVV10 single point with band energies, 6 runs (20 atoms, 24 k-points): from 10 s (bands at 12 k-points) to 81 s (bands at 320 k-points) on 16 vCPUs (Intel Xeon), summing to 3.8 min.", "r²SCAN+rVV10 single point with band energies (20 atoms, 24 k-points, bands at 1 k-point): 22 s on 4 vCPUs (Intel Xeon).", "BoltzTraP2, band interpolation and Boltzmann transport (20 atoms, 6 bands, 555 irreducible k-points): 13 s on 4 vCPUs (AMD EPYC).", "Together these used 62 vCPU-minutes."]}}